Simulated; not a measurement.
{"material": "amorphous Al₀.₉Ti₀.₁O₁.₅₅ on 4H-SiC", "family": "amorphous insulators on GaN and silicon carbide", "design": {"channel": "4H-SiC", "host": "Al", "guest": "Ti", "share": 0.1, "nitrogen": 0}, "what": "one periodic stack of amorphous Al₀.₉Ti₀.₁O₁.₅₅ and 4H-SiC(0001), with two interfaces", "formula": "Al40Ti4C120H24O80Si120", "method": "Quenched from the melt with the learned potential PET-MAD, and partly relaxed in r²SCAN with the channel's inner planes held. The barriers use this stack's line-up, HSE06 edges for the channel, and dielectric-dependent PBE0 edges for the vibrating glass. The channel is two mirrored halves, whose backs are capped with hydrogen and face each other across a gap.", "check_against_measurements": {"summary": "Barriers for holes were compared with 18 photoemission values from three groups, mostly of simple oxides on GaN. A change of insulator within one group's values was 0.63 eV off, against 1.03 eV for predicting no change, but among the metal oxides alone it was hardly better than predicting no change. Barriers for electrons failed the same check (1.6 eV off, no better than no change), and oxynitrides, the interface's own dipole and the other properties are unchecked.", "properties": {"barrier for holes": {"bar": "missed, with an error in a change of 0.63 eV, where 0.5 was allowed and predicting no change gives 1.03", "least_change_taken_as_resolved": "0.65 eV"}}, "failed": {"barrier for electrons": "an error in a change of 1.63 eV, against a bar of 0.50 and 1.60 for predicting no change"}}, "known_limit": "Against 12 measured cases on GaN and SiC, ten of this method's conduction edges were within about 0.8 eV, as often high as low. MgO's was about 3 eV too low, and that of an oxide of Al and Ti 1.5 eV too high. So a change in the barrier for electrons between insulators was no better than predicting none.", "caveats": ["By our own rule, a cell is partly crystallised if its cations' strongest Bragg peak is over half a perfect crystal's. Glassy ones have 0.15 to 0.4 of it, and some lie between.", "The hybrid's gaps of these glasses can miss those of real films by about 2 eV either way. Silica's is 9.9 eV against a measured 8.9 (Afanas'ev and Stesmans, 2000), and MgO's barriers on GaN are 2.3 eV for holes and 0.1 for electrons, against a measured 1.2 and 2.8 (Supardan and colleagues, 2019)."], "why_null": "On GaN, this method put the conduction edge about 3 eV too low for MgO, and 1.5 eV too high for an oxide of Al and Ti, so it gives no barrier for electrons for insulators like those.", "against_photoemission": "This very pair wasn't compared. In the check's Al₂O₃ on 4H-SiC, the insulator's conduction edge over the channel's valence edge is 0.82 eV below one group's measured value, and the barrier for holes is 0.71 eV above one group's measured value. This design may miss by another amount.", "quench_ps": 13.8, "partly_crystallised": false, "strongest_bragg_peak_of_the_cations": 0.309, "barriers_ev": {"electrons": null, "holes": 3.157}, "r2scan_gap_at_one_k_point_ev": 1.961, "largest_force_left_ev_angstrom": 0.039, "structure_from_learned_potential": {"lattice_angstrom": [[9.228, 5.328, 0.0], [-9.228, 5.328, 0.0], [0.0, 0.0, 44.681]], "sites_fractional": [["Si", 0.9971, 0.5008, 0.6143], ["Si", 0.1646, 0.8297, 0.6156], ["Si", 0.9954, 0.994, 0.6122], ["Si", 0.1623, 0.3268, 0.6133], ["Si", 0.3278, 0.6622, 0.6128], ["Si", 0.3343, 0.1635, 0.614], ["Si", 0.4924, 0.4991, 0.615], ["Si", 0.6651, 0.8307, 0.6117], ["Si", 0.5036, 0.9997, 0.6125], ["Si", 0.6666, 0.3345, 0.6131], ["Si", 0.8264, 0.6643, 0.6137], ["Si", 0.8345, 0.1649, 0.6133], ["C", 0.1641, 0.6667, 0.5995], ["C", 0.3326, 0.9956, 0.6003], ["C", 0.1653, 0.1617, 0.5999], ["C", 0.327, 0.4957, 0.5991], ["C", 0.4973, 0.8306, 0.5996], ["C", 0.4975, 0.3335, 0.5999], ["C", 0.6603, 0.6629, 0.599], ["C", 0.832, 0.9984, 0.5981], ["C", 0.6684, 0.1665, 0.599], ["C", 0.8316, 0.5001, 0.5996], ["C", 0.9994, 0.8297, 0.6], ["C", 0.9982, 0.3325, 0.6001], ["Si", 0.166, 0.6671, 0.5572], ["Si", 0.3328, 0.9987, 0.5574], ["Si", 0.1668, 0.166, 0.5572], ["Si", 0.3322, 0.499, 0.557], ["Si", 0.4993, 0.8328, 0.5569], ["Si", 0.4994, 0.3338, 0.5575], ["Si", 0.6652, 0.6654, 0.557], ["Si", 0.8332, 0.9999, 0.5565], ["Si", 0.6672, 0.1668, 0.5568], ["Si", 0.833, 0.5002, 0.5573], ["Si", 0.0003, 0.8324, 0.5574], ["Si", 0.9996, 0.3334, 0.5573], ["C", 0.1667, 0.5, 0.543], ["C", 0.3333, 0.8333, 0.543], ["C", 0.1667, 1.0, 0.543], ["C", 0.3333, 0.3333, 0.543], ["C", 0.5, 0.6667, 0.543], ["C", 0.5, 0.1667, 0.543], ["C", 0.6667, 0.5, 0.543], ["C", 0.8333, 0.8333, 0.543], ["C", 0.6667, 1.0, 0.543], ["C", 0.8333, 0.3333, 0.543], ["C", 0.0, 0.6667, 0.543], ["C", 0.0, 0.1667, 0.543], ["Si", 0.1667, 0.5, 0.5006], ["Si", 0.3333, 0.8333, 0.5006], ["Si", 0.1667, 1.0, 0.5006], ["Si", 0.3333, 0.3333, 0.5006], ["Si", 0.5, 0.6667, 0.5006], ["Si", 0.5, 0.1667, 0.5006], ["Si", 0.6667, 0.5, 0.5006], ["Si", 0.8333, 0.8333, 0.5006], ["Si", 0.6667, 1.0, 0.5006], ["Si", 0.8333, 0.3333, 0.5006], ["Si", 0.0, 0.6667, 0.5006], ["Si", 0.0, 0.1667, 0.5006], ["C", 0.1667, 0.6667, 0.4865], ["C", 0.3333, 0.0, 0.4865], ["C", 0.1667, 0.1667, 0.4865], ["C", 0.3333, 0.5, 0.4865], ["C", 0.5, 0.8333, 0.4865], ["C", 0.5, 0.3333, 0.4865], ["C", 0.6667, 0.6667, 0.4865], ["C", 0.8333, 0.0, 0.4865], ["C", 0.6667, 0.1667, 0.4865], ["C", 0.8333, 0.5, 0.4865], ["C", 0.0, 0.8333, 0.4865], ["C", 0.0, 0.3333, 0.4865], ["Si", 0.1667, 0.6667, 0.4443], ["Si", 0.3333, 0.0, 0.4443], ["Si", 0.1667, 0.1667, 0.4443], ["Si", 0.3333, 0.5, 0.4443], ["Si", 0.5, 0.8333, 0.4443], ["Si", 0.5, 0.3333, 0.4443], ["Si", 0.6667, 0.6667, 0.4443], ["Si", 0.8333, 0.0, 0.4443], ["Si", 0.6667, 0.1667, 0.4443], ["Si", 0.8333, 0.5, 0.4443], ["Si", 0.0, 0.8333, 0.4443], ["Si", 0.0, 0.3333, 0.4443], ["C", 1.0, 0.5, 0.4303], ["C", 0.1667, 0.8333, 0.4303], ["C", 0.0, 0.0, 0.4303], ["C", 0.1667, 0.3333, 0.4303], ["C", 0.3333, 0.6667, 0.4303], ["C", 0.3333, 0.1667, 0.4303], ["C", 0.5, 0.5, 0.4303], ["C", 0.6667, 0.8333, 0.4303], ["C", 0.5, 1.0, 0.4303], ["C", 0.6667, 0.3333, 0.4303], ["C", 0.8333, 0.6667, 0.4303], ["C", 0.8333, 0.1667, 0.4303], ["Si", 1.0, 0.5, 0.3879], ["Si", 0.1667, 0.8333, 0.3879], ["Si", 0.0, 0.0, 0.3879], ["Si", 0.1667, 0.3333, 0.3879], ["Si", 0.3333, 0.6667, 0.3879], ["Si", 0.3333, 0.1667, 0.3879], ["Si", 0.5, 0.5, 0.3879], ["Si", 0.6667, 0.8333, 0.3879], ["Si", 0.5, 1.0, 0.3879], ["Si", 0.6667, 0.3333, 0.3879], ["Si", 0.8333, 0.6667, 0.3879], ["Si", 0.8333, 0.1667, 0.3879], ["C", 0.1667, 0.6667, 0.3738], ["C", 0.3333, 0.0, 0.3738], ["C", 0.1667, 0.1667, 0.3738], ["C", 0.3333, 0.5, 0.3738], ["C", 0.5, 0.8333, 0.3738], ["C", 0.5, 0.3333, 0.3738], ["C", 0.6667, 0.6667, 0.3738], ["C", 0.8333, 0.0, 0.3738], ["C", 0.6667, 0.1667, 0.3738], ["C", 0.8333, 0.5, 0.3738], ["C", 0.0, 0.8333, 0.3738], ["C", 0.0, 0.3333, 0.3738], ["H", 0.1667, 0.6667, 0.3499], ["H", 0.3333, 0.0, 0.3499], ["H", 0.1667, 0.1667, 0.3499], ["H", 0.3333, 0.5, 0.3499], ["H", 0.5, 0.8333, 0.3499], ["H", 0.5, 0.3333, 0.3499], ["H", 0.6667, 0.6667, 0.3499], ["H", 0.8333, 0.0, 0.3499], ["H", 0.6667, 0.1667, 0.3499], ["H", 0.8333, 0.5, 0.3499], ["H", 0.0, 0.8333, 0.3499], ["H", 0.0, 0.3333, 0.3499], ["Si", 0.9992, 0.5064, 0.0015], ["Si", 0.1707, 0.8402, 0.9995], ["Si", 0.0025, 0.0038, 0.9991], ["Si", 0.1658, 0.346, 0.997], ["Si", 0.34, 0.6744, 0.0022], ["Si", 0.3352, 0.1701, 0.9985], ["Si", 0.5014, 0.5039, 0.0007], ["Si", 0.6711, 0.8388, 0.001], ["Si", 0.4974, 0.0042, 0.9993], ["Si", 0.6642, 0.3401, 0.9992], ["Si", 0.839, 0.673, 0.9995], ["Si", 0.8331, 0.1741, 0.9992], ["C", 0.17, 0.6723, 0.0139], ["C", 0.3333, 0.0038, 0.0145], ["C", 0.1685, 0.1758, 0.0114], ["C", 0.3352, 0.5046, 0.0139], ["C", 0.5051, 0.8418, 0.0147], ["C", 0.4992, 0.3373, 0.0141], ["C", 0.6703, 0.6706, 0.0139], ["C", 0.8361, 0.0066, 0.0133], ["C", 0.6645, 0.1717, 0.0129], ["C", 0.8321, 0.5041, 0.0141], ["C", 0.0034, 0.8373, 0.0142], ["C", 0.0, 0.3392, 0.014], ["Si", 0.1672, 0.6679, 0.0565], ["Si", 0.3331, 0.0007, 0.0563], ["Si", 0.1671, 0.1688, 0.055], ["Si", 0.3332, 0.4998, 0.0563], ["Si", 0.5011, 0.8353, 0.0567], ["Si", 0.4997, 0.3337, 0.0562], ["Si", 0.6677, 0.6672, 0.0563], ["Si", 0.834, 0.0013, 0.0559], ["Si", 0.6659, 0.1675, 0.0557], ["Si", 0.8326, 0.5004, 0.0564], ["Si", 0.0008, 0.834, 0.0562], ["Si", 0.0002, 0.3339, 0.0561], ["C", 0.1667, 0.5, 0.0703], ["C", 0.3333, 0.8333, 0.0703], ["C", 0.1667, 1.0, 0.0703], ["C", 0.3333, 0.3333, 0.0703], ["C", 0.5, 0.6667, 0.0703], ["C", 0.5, 0.1667, 0.0703], ["C", 0.6667, 0.5, 0.0703], ["C", 0.8333, 0.8333, 0.0703], ["C", 0.6667, 1.0, 0.0703], ["C", 0.8333, 0.3333, 0.0703], ["C", 0.0, 0.6667, 0.0703], ["C", 0.0, 0.1667, 0.0703], ["Si", 0.1667, 0.5, 0.1127], ["Si", 0.3333, 0.8333, 0.1127], ["Si", 0.1667, 1.0, 0.1127], ["Si", 0.3333, 0.3333, 0.1127], ["Si", 0.5, 0.6667, 0.1127], ["Si", 0.5, 0.1667, 0.1127], ["Si", 0.6667, 0.5, 0.1127], ["Si", 0.8333, 0.8333, 0.1127], ["Si", 0.6667, 1.0, 0.1127], ["Si", 0.8333, 0.3333, 0.1127], ["Si", 0.0, 0.6667, 0.1127], ["Si", 0.0, 0.1667, 0.1127], ["C", 0.1667, 0.6667, 0.1268], ["C", 0.3333, 0.0, 0.1268], ["C", 0.1667, 0.1667, 0.1268], ["C", 0.3333, 0.5, 0.1268], ["C", 0.5, 0.8333, 0.1268], ["C", 0.5, 0.3333, 0.1268], ["C", 0.6667, 0.6667, 0.1268], ["C", 0.8333, 0.0, 0.1268], ["C", 0.6667, 0.1667, 0.1268], ["C", 0.8333, 0.5, 0.1268], ["C", 0.0, 0.8333, 0.1268], ["C", 0.0, 0.3333, 0.1268], ["Si", 0.1667, 0.6667, 0.1691], ["Si", 0.3333, 0.0, 0.1691], ["Si", 0.1667, 0.1667, 0.1691], ["Si", 0.3333, 0.5, 0.1691], ["Si", 0.5, 0.8333, 0.1691], ["Si", 0.5, 0.3333, 0.1691], ["Si", 0.6667, 0.6667, 0.1691], ["Si", 0.8333, 0.0, 0.1691], ["Si", 0.6667, 0.1667, 0.1691], ["Si", 0.8333, 0.5, 0.1691], ["Si", 0.0, 0.8333, 0.1691], ["Si", 0.0, 0.3333, 0.1691], ["C", 1.0, 0.5, 0.183], ["C", 0.1667, 0.8333, 0.183], ["C", 0.0, 0.0, 0.183], ["C", 0.1667, 0.3333, 0.183], ["C", 0.3333, 0.6667, 0.183], ["C", 0.3333, 0.1667, 0.183], ["C", 0.5, 0.5, 0.183], ["C", 0.6667, 0.8333, 0.183], ["C", 0.5, 1.0, 0.183], ["C", 0.6667, 0.3333, 0.183], ["C", 0.8333, 0.6667, 0.183], ["C", 0.8333, 0.1667, 0.183], ["Si", 1.0, 0.5, 0.2254], ["Si", 0.1667, 0.8333, 0.2254], ["Si", 0.0, 0.0, 0.2254], ["Si", 0.1667, 0.3333, 0.2254], ["Si", 0.3333, 0.6667, 0.2254], ["Si", 0.3333, 0.1667, 0.2254], ["Si", 0.5, 0.5, 0.2254], ["Si", 0.6667, 0.8333, 0.2254], ["Si", 0.5, 1.0, 0.2254], ["Si", 0.6667, 0.3333, 0.2254], ["Si", 0.8333, 0.6667, 0.2254], ["Si", 0.8333, 0.1667, 0.2254], ["C", 0.1667, 0.6667, 0.2395], ["C", 0.3333, 0.0, 0.2395], ["C", 0.1667, 0.1667, 0.2395], ["C", 0.3333, 0.5, 0.2395], ["C", 0.5, 0.8333, 0.2395], ["C", 0.5, 0.3333, 0.2395], ["C", 0.6667, 0.6667, 0.2395], ["C", 0.8333, 0.0, 0.2395], ["C", 0.6667, 0.1667, 0.2395], ["C", 0.8333, 0.5, 0.2395], ["C", 0.0, 0.8333, 0.2395], ["C", 0.0, 0.3333, 0.2395], ["H", 0.1667, 0.6667, 0.2635], ["H", 0.3333, 0.0, 0.2635], ["H", 0.1667, 0.1667, 0.2635], ["H", 0.3333, 0.5, 0.2635], ["H", 0.5, 0.8333, 0.2635], ["H", 0.5, 0.3333, 0.2635], ["H", 0.6667, 0.6667, 0.2635], ["H", 0.8333, 0.0, 0.2635], ["H", 0.6667, 0.1667, 0.2635], ["H", 0.8333, 0.5, 0.2635], ["H", 0.0, 0.8333, 0.2635], ["H", 0.0, 0.3333, 0.2635], ["O", 0.9439, 0.4141, 0.9158], ["Al", 0.8305, 0.2228, 0.9266], ["O", 0.83, 0.9805, 0.6928], ["O", 0.7688, 0.351, 0.8614], ["Al", 0.6504, 0.6517, 0.8755], ["Al", 0.1999, 0.2374, 0.7182], ["O", 0.1289, 0.8592, 0.762], ["O", 0.5269, 0.3738, 0.8033], ["O", 0.2779, 0.9049, 0.7113], ["O", 0.0042, 0.5166, 0.6503], ["O", 0.4766, 0.9369, 0.8611], ["Al", 0.4673, 0.5477, 0.8206], ["O", 0.6735, 0.9249, 0.8121], ["Al", 0.7587, 0.8381, 0.7914], ["Al", 0.79, 0.5068, 0.8404], ["O", 0.8262, 0.5645, 0.8036], ["O", 0.6593, 0.3227, 0.6492], ["O", 0.0919, 0.4294, 0.8613], ["Ti", 0.9219, 0.0239, 0.8832], ["O", 0.3539, 0.1661, 0.9628], ["Al", 0.0326, 0.2426, 0.7697], ["O", 0.8323, 0.7887, 0.8671], ["O", 0.4975, 0.8297, 0.9197], ["O", 0.3597, 0.6904, 0.9655], ["O", 0.6971, 0.4904, 0.704], ["Al", 0.511, 0.2054, 0.7817], ["O", 0.2162, 0.6507, 0.9196], ["Al", 0.8885, 0.5525, 0.9363], ["Al", 0.1286, 0.3159, 0.8415], ["Al", 0.0037, 0.1308, 0.6744], ["Al", 0.1416, 0.9201, 0.6878], ["O", 0.9804, 0.9848, 0.6491], ["O", 0.9518, 0.8036, 0.6966], ["O", 0.8584, 0.6763, 0.9621], ["O", 0.7378, 0.4864, 0.912], ["O", 0.8318, 0.1864, 0.9635], ["O", 0.3138, 0.1185, 0.7973], ["Al", 0.6813, 0.9978, 0.6682], ["Al", 0.6902, 0.8731, 0.7187], ["Al", 0.6141, 0.3353, 0.8832], ["O", 0.6538, 0.7135, 0.7], ["O", 0.3722, 0.9826, 0.9108], ["O", 0.8392, 0.1484, 0.6508], ["Al", 0.6609, 0.5156, 0.7755], ["Al", 0.1184, 0.4946, 0.9394], ["Al", 0.1356, 0.0133, 0.7782], ["O", 0.1388, 0.1625, 0.757], ["O", 0.3608, 0.5915, 0.7942], ["O", 0.6311, 0.4916, 0.8585], ["O", 0.7087, 0.9513, 0.8773], ["O", 0.1515, 0.0889, 0.6947], ["O", 0.8338, 0.6385, 0.7519], ["O", 0.6541, 0.8438, 0.7578], ["O", 0.6369, 0.1783, 0.8047], ["Al", 0.4677, 0.6733, 0.7607], ["Al", 0.4645, 0.9946, 0.7205], ["O", 0.6511, 0.1582, 0.9127], ["O", 0.3111, 0.6487, 0.6496], ["Al", 0.5844, 0.4482, 0.9354], ["O", 0.6378, 0.653, 0.7992], ["O", 0.1753, 0.8429, 0.9618], ["O", 0.5858, 0.9465, 0.704], ["O", 0.1759, 0.9065, 0.8593], ["Al", 0.3545, 0.0021, 0.8708], ["Al", 0.5763, 0.983, 0.8969], ["O", 0.476, 0.9965, 0.9623], ["Al", 0.3245, 0.8205, 0.9375], ["Al", 0.512, 0.1742, 0.6643], ["Al", 0.0362, 0.4098, 0.7151], ["Al", 0.153, 0.6408, 0.6716], ["O", 0.8111, 0.6763, 0.649], ["O", 0.5778, 0.609, 0.9121], ["O", 0.5314, 0.0197, 0.6504], ["O", 0.3585, 0.7396, 0.745], ["O", 0.6568, 0.3546, 0.9623], ["O", 0.3216, 0.3732, 0.8359], ["Al", 0.8827, 0.6316, 0.7138], ["Al", 0.4686, 0.1395, 0.9376], ["O", 0.0885, 0.3425, 0.8038], ["Ti", 0.008, 0.7932, 0.8784], ["O", 0.5372, 0.1715, 0.7029], ["O", 0.0222, 0.9495, 0.9057], ["O", 0.1615, 0.3834, 0.9613], ["O", 0.8543, 0.3558, 0.7179], ["Al", 0.9701, 0.6985, 0.7803], ["O", 0.0061, 0.7177, 0.9163], ["O", 0.0986, 0.6305, 0.7772], ["O", 0.6147, 0.3424, 0.755], ["O", 0.5062, 0.514, 0.9633], ["O", 0.9973, 0.5203, 0.9646], ["O", 0.3491, 0.1488, 0.6503], ["O", 0.3589, 0.3971, 0.7031], ["O", 0.4861, 0.2864, 0.9136], ["Al", 0.9563, 0.4504, 0.8753], ["O", 0.9577, 0.6103, 0.8605], ["O", 0.6655, 0.8222, 0.964], ["O", 0.4466, 0.1877, 0.8585], ["O", 0.0012, 0.9828, 0.9635], ["O", 0.0463, 0.2492, 0.7058], ["O", 0.5295, 0.6803, 0.8508], ["Al", 0.5515, 0.5264, 0.7101], ["O", 0.193, 0.5229, 0.6932], ["Al", 0.3014, 0.4726, 0.6703], ["Al", 0.5872, 0.868, 0.8473], ["Al", 0.3888, 0.2533, 0.8282], ["Ti", 0.5192, 0.6981, 0.9413], ["O", 0.1164, 0.4123, 0.7509], ["Al", 0.1968, 0.7531, 0.7416], ["Ti", 0.6666, 0.0594, 0.7833], ["O", 0.4646, 0.5024, 0.651], ["O", 0.5115, 0.0515, 0.7583], ["O", 0.9458, 0.8933, 0.791], ["O", 0.5259, 0.549, 0.7489], ["O", 0.6739, 0.8458, 0.6486], ["O", 0.1572, 0.3111, 0.6506], ["Al", 0.1704, 0.5174, 0.7845], ["Al", 0.8134, 0.8116, 0.672], ["O", 0.8456, 0.1334, 0.7684], ["Al", 0.6846, 0.3311, 0.7198], ["Al", 0.0236, 0.8605, 0.9417], ["O", 0.1662, 0.8199, 0.6545], ["O", 0.0598, 0.6396, 0.7122], ["O", 0.0353, 0.1323, 0.8523], ["O", 0.922, 0.1532, 0.907]]}, "structure_after_r2scan": {"lattice_angstrom": [[9.228, 5.328, 0.0], [-9.228, 5.328, 0.0], [0.0, 0.0, 44.681]], "sites_fractional": [["Si", 0.9968, 0.4985, 0.6144], ["Si", 0.165, 0.8275, 0.6159], ["Si", 0.9954, 0.9911, 0.6118], ["Si", 0.1622, 0.3241, 0.6132], ["Si", 0.3272, 0.6591, 0.6134], ["Si", 0.3357, 0.1625, 0.614], ["Si", 0.4931, 0.4971, 0.615], ["Si", 0.6652, 0.8288, 0.6116], ["Si", 0.5035, 0.998, 0.6125], ["Si", 0.6673, 0.3329, 0.6131], ["Si", 0.8267, 0.662, 0.6136], ["Si", 0.8346, 0.1628, 0.6132], ["C", 0.1645, 0.6646, 0.5998], ["C", 0.3325, 0.9938, 0.6005], ["C", 0.1657, 0.1597, 0.5999], ["C", 0.3274, 0.4938, 0.5993], ["C", 0.4966, 0.8282, 0.5999], ["C", 0.4986, 0.3326, 0.5998], ["C", 0.6608, 0.6614, 0.599], ["C", 0.8321, 0.9966, 0.598], ["C", 0.6684, 0.1648, 0.599], ["C", 0.832, 0.4983, 0.5996], ["C", 0.9997, 0.8274, 0.5999], ["C", 0.9985, 0.3308, 0.6002], ["Si", 0.1661, 0.6668, 0.5574], ["Si", 0.3327, 0.9983, 0.5575], ["Si", 0.167, 0.1656, 0.5572], ["Si", 0.3321, 0.4987, 0.5571], ["Si", 0.499, 0.8323, 0.557], ["Si", 0.4997, 0.3338, 0.5575], ["Si", 0.6651, 0.6651, 0.557], ["Si", 0.8331, 0.9996, 0.5564], ["Si", 0.6674, 0.1665, 0.5569], ["Si", 0.833, 0.4998, 0.5573], ["Si", 0.0005, 0.8319, 0.5573], ["Si", 0.9996, 0.3331, 0.5574], ["C", 0.1667, 0.5, 0.543], ["C", 0.3333, 0.8333, 0.543], ["C", 0.1667, 1.0, 0.543], ["C", 0.3333, 0.3333, 0.543], ["C", 0.5, 0.6667, 0.543], ["C", 0.5, 0.1667, 0.543], ["C", 0.6667, 0.5, 0.543], ["C", 0.8333, 0.8333, 0.543], ["C", 0.6667, 1.0, 0.543], ["C", 0.8333, 0.3333, 0.543], ["C", 0.0, 0.6667, 0.543], ["C", 0.0, 0.1667, 0.543], ["Si", 0.1667, 0.5, 0.5006], ["Si", 0.3333, 0.8333, 0.5006], ["Si", 0.1667, 1.0, 0.5006], ["Si", 0.3333, 0.3333, 0.5006], ["Si", 0.5, 0.6667, 0.5006], ["Si", 0.5, 0.1667, 0.5006], ["Si", 0.6667, 0.5, 0.5006], ["Si", 0.8333, 0.8333, 0.5006], ["Si", 0.6667, 1.0, 0.5006], ["Si", 0.8333, 0.3333, 0.5006], ["Si", 0.0, 0.6667, 0.5006], ["Si", 0.0, 0.1667, 0.5006], ["C", 0.1667, 0.6667, 0.4865], ["C", 0.3333, 0.0, 0.4865], ["C", 0.1667, 0.1667, 0.4865], ["C", 0.3333, 0.5, 0.4865], ["C", 0.5, 0.8333, 0.4865], ["C", 0.5, 0.3333, 0.4865], ["C", 0.6667, 0.6667, 0.4865], ["C", 0.8333, 0.0, 0.4865], ["C", 0.6667, 0.1667, 0.4865], ["C", 0.8333, 0.5, 0.4865], ["C", 0.0, 0.8333, 0.4865], ["C", 0.0, 0.3333, 0.4865], ["Si", 0.1667, 0.6667, 0.4443], ["Si", 0.3333, 0.0, 0.4443], ["Si", 0.1667, 0.1667, 0.4443], ["Si", 0.3333, 0.5, 0.4443], ["Si", 0.5, 0.8333, 0.4443], ["Si", 0.5, 0.3333, 0.4443], ["Si", 0.6667, 0.6667, 0.4443], ["Si", 0.8333, 0.0, 0.4443], ["Si", 0.6667, 0.1667, 0.4443], ["Si", 0.8333, 0.5, 0.4443], ["Si", 0.0, 0.8333, 0.4443], ["Si", 0.0, 0.3333, 0.4443], ["C", 1.0, 0.5, 0.4303], ["C", 0.1667, 0.8333, 0.4303], ["C", 0.0, 0.0, 0.4303], ["C", 0.1667, 0.3333, 0.4303], ["C", 0.3333, 0.6667, 0.4303], ["C", 0.3333, 0.1667, 0.4303], ["C", 0.5, 0.5, 0.4303], ["C", 0.6667, 0.8333, 0.4303], ["C", 0.5, 1.0, 0.4303], ["C", 0.6667, 0.3333, 0.4303], ["C", 0.8333, 0.6667, 0.4303], ["C", 0.8333, 0.1667, 0.4303], ["Si", 1.0, 0.5, 0.3879], ["Si", 0.1667, 0.8333, 0.3879], ["Si", 0.0, 0.0, 0.3879], ["Si", 0.1667, 0.3333, 0.3879], ["Si", 0.3333, 0.6667, 0.3879], ["Si", 0.3333, 0.1667, 0.3879], ["Si", 0.5, 0.5, 0.3879], ["Si", 0.6667, 0.8333, 0.3879], ["Si", 0.5, 1.0, 0.3879], ["Si", 0.6667, 0.3333, 0.3879], ["Si", 0.8333, 0.6667, 0.3879], ["Si", 0.8333, 0.1667, 0.3879], ["C", 0.1667, 0.6667, 0.3738], ["C", 0.3333, 0.0, 0.3738], ["C", 0.1667, 0.1667, 0.3738], ["C", 0.3333, 0.5, 0.3738], ["C", 0.5, 0.8333, 0.3738], ["C", 0.5, 0.3333, 0.3738], ["C", 0.6667, 0.6667, 0.3738], ["C", 0.8333, 0.0, 0.3738], ["C", 0.6667, 0.1667, 0.3738], ["C", 0.8333, 0.5, 0.3738], ["C", 0.0, 0.8333, 0.3738], ["C", 0.0, 0.3333, 0.3738], ["H", 0.1667, 0.6667, 0.3499], ["H", 0.3333, 0.0, 0.3499], ["H", 0.1667, 0.1667, 0.3499], ["H", 0.3333, 0.5, 0.3499], ["H", 0.5, 0.8333, 0.3499], ["H", 0.5, 0.3333, 0.3499], ["H", 0.6667, 0.6667, 0.3499], ["H", 0.8333, 0.0, 0.3499], ["H", 0.6667, 0.1667, 0.3499], ["H", 0.8333, 0.5, 0.3499], ["H", 0.0, 0.8333, 0.3499], ["H", 0.0, 0.3333, 0.3499], ["Si", 0.9996, 0.5032, 0.0017], ["Si", 0.1704, 0.837, 0.9998], ["Si", 0.0027, 0.0006, 0.9987], ["Si", 0.1651, 0.3423, 0.9974], ["Si", 0.34, 0.6719, 0.002], ["Si", 0.3333, 0.1684, 0.9996], ["Si", 0.5003, 0.5006, 0.0006], ["Si", 0.6701, 0.8355, 0.0008], ["Si", 0.497, 0.0037, 0.999], ["Si", 0.669, 0.3433, 0.9998], ["Si", 0.8388, 0.6715, 0.0005], ["Si", 0.8319, 0.1706, 0.999], ["C", 0.1702, 0.6696, 0.0138], ["C", 0.333, 0.0021, 0.0145], ["C", 0.167, 0.1731, 0.0119], ["C", 0.3349, 0.5024, 0.0139], ["C", 0.5049, 0.8406, 0.0142], ["C", 0.5, 0.3355, 0.0141], ["C", 0.6691, 0.6679, 0.0139], ["C", 0.8358, 0.0038, 0.0128], ["C", 0.6648, 0.1712, 0.0126], ["C", 0.8352, 0.5046, 0.0149], ["C", 0.0038, 0.8358, 0.0145], ["C", 0.9988, 0.3357, 0.0139], ["Si", 0.1673, 0.6674, 0.0564], ["Si", 0.333, 0.0002, 0.0563], ["Si", 0.1664, 0.1681, 0.0552], ["Si", 0.3332, 0.4995, 0.0562], ["Si", 0.5012, 0.8353, 0.0564], ["Si", 0.4999, 0.3335, 0.0563], ["Si", 0.6673, 0.6666, 0.0564], ["Si", 0.8339, 0.0008, 0.0557], ["Si", 0.6658, 0.1673, 0.0556], ["Si", 0.8334, 0.5006, 0.0567], ["Si", 0.001, 0.8337, 0.0564], ["Si", 0.9998, 0.3332, 0.0561], ["C", 0.1667, 0.5, 0.0703], ["C", 0.3333, 0.8333, 0.0703], ["C", 0.1667, 1.0, 0.0703], ["C", 0.3333, 0.3333, 0.0703], ["C", 0.5, 0.6667, 0.0703], ["C", 0.5, 0.1667, 0.0703], ["C", 0.6667, 0.5, 0.0703], ["C", 0.8333, 0.8333, 0.0703], ["C", 0.6667, 1.0, 0.0703], ["C", 0.8333, 0.3333, 0.0703], ["C", 0.0, 0.6667, 0.0703], ["C", 0.0, 0.1667, 0.0703], ["Si", 0.1667, 0.5, 0.1127], ["Si", 0.3333, 0.8333, 0.1127], ["Si", 0.1667, 1.0, 0.1127], ["Si", 0.3333, 0.3333, 0.1127], ["Si", 0.5, 0.6667, 0.1127], ["Si", 0.5, 0.1667, 0.1127], ["Si", 0.6667, 0.5, 0.1127], ["Si", 0.8333, 0.8333, 0.1127], ["Si", 0.6667, 1.0, 0.1127], ["Si", 0.8333, 0.3333, 0.1127], ["Si", 0.0, 0.6667, 0.1127], ["Si", 0.0, 0.1667, 0.1127], ["C", 0.1667, 0.6667, 0.1268], ["C", 0.3333, 0.0, 0.1268], ["C", 0.1667, 0.1667, 0.1268], ["C", 0.3333, 0.5, 0.1268], ["C", 0.5, 0.8333, 0.1268], ["C", 0.5, 0.3333, 0.1268], ["C", 0.6667, 0.6667, 0.1268], ["C", 0.8333, 0.0, 0.1268], ["C", 0.6667, 0.1667, 0.1268], ["C", 0.8333, 0.5, 0.1268], ["C", 0.0, 0.8333, 0.1268], ["C", 0.0, 0.3333, 0.1268], ["Si", 0.1667, 0.6667, 0.1691], ["Si", 0.3333, 0.0, 0.1691], ["Si", 0.1667, 0.1667, 0.1691], ["Si", 0.3333, 0.5, 0.1691], ["Si", 0.5, 0.8333, 0.1691], ["Si", 0.5, 0.3333, 0.1691], ["Si", 0.6667, 0.6667, 0.1691], ["Si", 0.8333, 0.0, 0.1691], ["Si", 0.6667, 0.1667, 0.1691], ["Si", 0.8333, 0.5, 0.1691], ["Si", 0.0, 0.8333, 0.1691], ["Si", 0.0, 0.3333, 0.1691], ["C", 1.0, 0.5, 0.183], ["C", 0.1667, 0.8333, 0.183], ["C", 0.0, 0.0, 0.183], ["C", 0.1667, 0.3333, 0.183], ["C", 0.3333, 0.6667, 0.183], ["C", 0.3333, 0.1667, 0.183], ["C", 0.5, 0.5, 0.183], ["C", 0.6667, 0.8333, 0.183], ["C", 0.5, 1.0, 0.183], ["C", 0.6667, 0.3333, 0.183], ["C", 0.8333, 0.6667, 0.183], ["C", 0.8333, 0.1667, 0.183], ["Si", 1.0, 0.5, 0.2254], ["Si", 0.1667, 0.8333, 0.2254], ["Si", 0.0, 0.0, 0.2254], ["Si", 0.1667, 0.3333, 0.2254], ["Si", 0.3333, 0.6667, 0.2254], ["Si", 0.3333, 0.1667, 0.2254], ["Si", 0.5, 0.5, 0.2254], ["Si", 0.6667, 0.8333, 0.2254], ["Si", 0.5, 1.0, 0.2254], ["Si", 0.6667, 0.3333, 0.2254], ["Si", 0.8333, 0.6667, 0.2254], ["Si", 0.8333, 0.1667, 0.2254], ["C", 0.1667, 0.6667, 0.2395], ["C", 0.3333, 0.0, 0.2395], ["C", 0.1667, 0.1667, 0.2395], ["C", 0.3333, 0.5, 0.2395], ["C", 0.5, 0.8333, 0.2395], ["C", 0.5, 0.3333, 0.2395], ["C", 0.6667, 0.6667, 0.2395], ["C", 0.8333, 0.0, 0.2395], ["C", 0.6667, 0.1667, 0.2395], ["C", 0.8333, 0.5, 0.2395], ["C", 0.0, 0.8333, 0.2395], ["C", 0.0, 0.3333, 0.2395], ["H", 0.1667, 0.6667, 0.2635], ["H", 0.3333, 0.0, 0.2635], ["H", 0.1667, 0.1667, 0.2635], ["H", 0.3333, 0.5, 0.2635], ["H", 0.5, 0.8333, 0.2635], ["H", 0.5, 0.3333, 0.2635], ["H", 0.6667, 0.6667, 0.2635], ["H", 0.8333, 0.0, 0.2635], ["H", 0.6667, 0.1667, 0.2635], ["H", 0.8333, 0.5, 0.2635], ["H", 0.0, 0.8333, 0.2635], ["H", 0.0, 0.3333, 0.2635], ["O", 0.9475, 0.3885, 0.9154], ["Al", 0.8297, 0.2024, 0.9257], ["O", 0.8303, 0.9733, 0.6925], ["O", 0.7759, 0.3288, 0.8616], ["Al", 0.6501, 0.6244, 0.8749], ["Al", 0.2047, 0.2252, 0.7176], ["O", 0.1241, 0.8306, 0.7671], ["O", 0.5226, 0.3721, 0.8032], ["O", 0.2804, 0.9025, 0.7142], ["O", 0.002, 0.5118, 0.6504], ["O", 0.4742, 0.911, 0.8617], ["Al", 0.4775, 0.5185, 0.8188], ["O", 0.6627, 0.9079, 0.8112], ["Al", 0.7645, 0.8374, 0.7903], ["Al", 0.7929, 0.482, 0.8413], ["O", 0.8308, 0.5391, 0.8042], ["O", 0.6617, 0.321, 0.6492], ["O", 0.0946, 0.406, 0.8611], ["Ti", 0.9214, 0.9951, 0.8832], ["O", 0.3445, 0.1655, 0.9638], ["Al", 0.0324, 0.2059, 0.7707], ["O", 0.8343, 0.763, 0.8684], ["O", 0.5001, 0.8243, 0.9194], ["O", 0.3619, 0.6868, 0.9652], ["O", 0.7024, 0.4845, 0.7041], ["Al", 0.5094, 0.1946, 0.7811], ["O", 0.2169, 0.6349, 0.9191], ["Al", 0.8675, 0.5321, 0.94], ["Al", 0.1344, 0.2923, 0.8424], ["Al", 0.0065, 0.1214, 0.6736], ["Al", 0.1414, 0.9074, 0.6888], ["O", 0.9782, 0.9773, 0.6486], ["O", 0.9498, 0.7974, 0.6971], ["O", 0.8585, 0.675, 0.9632], ["O", 0.7335, 0.4657, 0.9116], ["O", 0.824, 0.1774, 0.9632], ["O", 0.3203, 0.1065, 0.7976], ["Al", 0.6828, 0.9941, 0.6679], ["Al", 0.69, 0.866, 0.7182], ["Al", 0.6224, 0.3004, 0.8857], ["O", 0.6532, 0.7062, 0.6994], ["O", 0.3493, 0.9593, 0.9111], ["O", 0.8395, 0.1444, 0.6507], ["Al", 0.6678, 0.5097, 0.7745], ["Al", 0.1117, 0.4807, 0.9392], ["Al", 0.1372, 0.9969, 0.7787], ["O", 0.1519, 0.1451, 0.7552], ["O", 0.3685, 0.5651, 0.7932], ["O", 0.6334, 0.465, 0.8585], ["O", 0.7088, 0.9217, 0.8747], ["O", 0.1558, 0.0783, 0.6936], ["O", 0.8441, 0.6214, 0.7524], ["O", 0.658, 0.8345, 0.7569], ["O", 0.6342, 0.1721, 0.8049], ["Al", 0.4757, 0.6616, 0.7606], ["Al", 0.4688, 0.9925, 0.7204], ["O", 0.6586, 0.146, 0.9073], ["O", 0.3073, 0.6397, 0.6503], ["Al", 0.5779, 0.4329, 0.9348], ["O", 0.6546, 0.6494, 0.7979], ["O", 0.1746, 0.8355, 0.9621], ["O", 0.5878, 0.9426, 0.7037], ["O", 0.1728, 0.8797, 0.8592], ["Al", 0.3509, 0.9761, 0.8707], ["Al", 0.5927, 0.9682, 0.8945], ["O", 0.4714, 0.9946, 0.9619], ["Al", 0.3226, 0.8049, 0.9367], ["Al", 0.5152, 0.1728, 0.6642], ["Al", 0.038, 0.3864, 0.7163], ["Al", 0.1492, 0.6289, 0.6725], ["O", 0.8113, 0.671, 0.649], ["O", 0.5759, 0.593, 0.9118], ["O", 0.5325, 0.0174, 0.6505], ["O", 0.3652, 0.7267, 0.7452], ["O", 0.6806, 0.3811, 0.9633], ["O", 0.325, 0.3511, 0.8378], ["Al", 0.8879, 0.6257, 0.7136], ["Al", 0.4237, 0.1067, 0.9377], ["O", 0.0956, 0.3115, 0.8041], ["Ti", 0.008, 0.7665, 0.88], ["O", 0.5419, 0.169, 0.703], ["O", 0.0253, 0.9284, 0.9063], ["O", 0.1601, 0.3757, 0.9616], ["O", 0.8626, 0.3544, 0.7188], ["Al", 0.976, 0.6502, 0.78], ["O", 0.9962, 0.6917, 0.9182], ["O", 0.107, 0.597, 0.7757], ["O", 0.6185, 0.3338, 0.7555], ["O", 0.5021, 0.5046, 0.963], ["O", 0.9939, 0.5104, 0.9646], ["O", 0.3548, 0.1512, 0.6501], ["O", 0.3608, 0.3893, 0.7029], ["O", 0.4852, 0.2638, 0.9149], ["Al", 0.9619, 0.4291, 0.8757], ["O", 0.9613, 0.5874, 0.8611], ["O", 0.6628, 0.8127, 0.9638], ["O", 0.4502, 0.1629, 0.8592], ["O", 0.0031, 0.9748, 0.9634], ["O", 0.0477, 0.232, 0.7054], ["O", 0.5328, 0.6529, 0.8493], ["Al", 0.5545, 0.5188, 0.7089], ["O", 0.1877, 0.5088, 0.694], ["Al", 0.301, 0.4658, 0.6703], ["Al", 0.5793, 0.8369, 0.8461], ["Al", 0.3951, 0.236, 0.8297], ["Ti", 0.5186, 0.6876, 0.9409], ["O", 0.1179, 0.3782, 0.7511], ["Al", 0.2052, 0.7414, 0.7423], ["Ti", 0.6654, 0.0519, 0.7841], ["O", 0.4654, 0.4992, 0.651], ["O", 0.5131, 0.0439, 0.7584], ["O", 0.9538, 0.9362, 0.79], ["O", 0.537, 0.5405, 0.7481], ["O", 0.6738, 0.8421, 0.6485], ["O", 0.1573, 0.3055, 0.6505], ["Al", 0.1783, 0.4837, 0.7841], ["Al", 0.8135, 0.8063, 0.6716], ["O", 0.843, 0.1249, 0.7689], ["Al", 0.6908, 0.3264, 0.7201], ["Al", 0.018, 0.8425, 0.9428], ["O", 0.1678, 0.8155, 0.655], ["O", 0.0688, 0.6451, 0.7116], ["O", 0.0389, 0.1095, 0.8542], ["O", 0.9062, 0.1113, 0.9087]]}, "definitions": "The barrier for holes is the channel's valence edge less the insulator's, and that for electrons is the insulator's conduction edge less the channel's. By our own rule, the glass's valence edge passes over one filled level for every 20 anions, which in oxides usually puts it 0.2 to 0.7 eV under the highest, and with nitrogen can put it further. Its conduction edge passes over up to as many empty levels that are spread over fewer than ten atoms.", "run_times": ["r²SCAN and HSE06 on the channel's crystal (8 atoms): 8 s on 16 vCPUs (Intel Xeon).", "melt, quench and vibrations of the glass with PET-MAD, 6 runs (125 atoms): 1,057 to 2,979 s each on 4 vCPUs (AMD EPYC, Intel Xeon).", "r²SCAN relaxation of the glass in the DFT code, 6 runs (125 atoms): 115 to 722 s each on 16 vCPUs (AMD EPYC, Intel Xeon).", "levels of the glass in the DFT code, once with HSE06 and twice with dielectric-dependent PBE0, 6 runs (125 atoms): 191 to 329 s each on 16 vCPUs (AMD EPYC).", "melt and quench of the insulator on the channel with PET-MAD, 10 runs (292 atoms): 1,363 to 2,437 s each on 16 vCPUs (AMD EPYC).", "r²SCAN relaxation of the stack in the DFT code, 10 runs (388 atoms): 156 to 417 s each on 16 vCPUs (AMD EPYC, Intel Xeon)."]}